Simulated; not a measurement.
{"formula": "SrPtSb2", "space_group": "P2_1/m", "property": "relaxed structure and formation energy", "method": {"name": "r²SCAN+rVV10", "program": "our DFT code"}, "notes": ["A learned potential took the relaxation's first steps, and DFT finished it. No distortion of lower symmetry was looked for, except any that an order of spins or orbitals brings, so the crystal may be unstable against one.", "The values with spin–orbit coupling rest on a further run, with no atom moved. All the others leave it out. In our tests on six compounds, our DFT code and VASP differed by 0.01 eV per atom on average in the coupling's effect on the formation energy.", "The hull is built from a list of measured and predicted phases of these elements, in the same method. Most of those were relaxed by a learned potential and then loosely by DFT, which in a few left the potential's cell as it was.", "In our tests the cohesive energies of 22 transition metals missed by 0.4 eV per atom on average, and a compound carries its elements' errors in proportion.", "The states at the Fermi level are averaged over about 0.1 eV.", "A label such as Sb1 counts that element's sites, in the structure's order.", "The formation energy is relative to fcc Sr (ferromagnetic in r²SCAN+rVV10, unlike the real metal; the moments lower that metal by about 8 meV per Sr atom), fcc Pt and rhombohedral Sb.", "Our list of phases has no other structure of this formula, so none was compared."], "values": {"formation_energy_eV_per_atom": -0.836, "energy_above_hull_meV_per_atom": 54, "cohesive_energy_eV_per_atom": 4.25, "band_gap_eV": 0.0, "states_at_fermi_level_per_eV_per_atom": 0.3, "unenhanced_sommerfeld_coefficient_mJ_per_K2_per_mol_of_atoms": 0.7, "density_g_per_cm3": 8.22, "volume_Å3_per_atom": 26.56, "magnetic_order": "none", "formation_energy_with_spin_orbit_eV_per_atom": -0.818, "band_gap_with_spin_orbit_eV": 0.0, "states_at_fermi_level_with_spin_orbit_per_eV_per_atom": 0.3, "dimensions_of_bonding": 3, "is_polar": false, "nearest_neighbours_Å": {"Pt–Sb": 2.63, "Sr–Sb": 3.43}, "neighbours": {"Sr": "10 Sb at 3.43 to 3.67 Å and 5 Pt (2 at 3.71, 2 at 3.72 and 1 at 3.77 Å)", "Pt": "5 Sb (1 at 2.63, 2 at 2.66 and 2 at 2.73 Å) and 5 Sr (2 at 3.71, 2 at 3.72 and 1 at 3.77 Å)", "Sb1": "1 Pt at 2.63 Å, 2 Sb at 2.89 Å and 6 Sr at 3.52 to 3.65 Å", "Sb2": "4 Pt (2 at 2.66 and 2 at 2.73 Å), 4 Sr (1 at 3.43, 1 at 3.44 and 2 at 3.67 Å) and 4 Sb (2 at 3.43 and 2 at 3.44 Å)"}, "lowest_mixture_of_other_formulas": [{"formula": "PtSb2", "space_group": "Pa-3", "share_of_atoms": 0.417, "formation_energy_eV_per_atom": -0.53, "structure_is_from": "the Materials Project"}, {"formula": "SrPtSb", "space_group": "I4_1md", "share_of_atoms": 0.333, "formation_energy_eV_per_atom": -1.065, "structure_is_from": "Alexandria"}, {"formula": "Sr5Sb4", "space_group": "Cmce", "share_of_atoms": 0.25, "formation_energy_eV_per_atom": -1.254, "structure_is_by_analogy": true}], "energy_above_that_mixture_meV_per_atom": 54}, "structure": {"cell": {"a": 4.689, "b": 5.01, "c": 9.343, "beta": 104.5}, "sites": [["Sr", "2e", 0.1056, 0.25, 0.213], ["Pt", "2e", 0.3145, 0.25, 0.6293], ["Sb", "2e", 0.4664, 0.25, 0.9203], ["Sb", "2e", 0.7452, 0.25, 0.4901]], "relaxed_in": "r²SCAN+rVV10", "before_relaxation": {"source": "a calculated one from the Alexandria database", "space_group": "P2_1/m", "cell": {"a": 4.719, "b": 5.05, "c": 9.501, "beta": 104.32}, "sites": [["Sr", "2e", 0.1029, 0.25, 0.2132], ["Pt", "2e", 0.3156, 0.25, 0.6327], ["Sb", "2e", 0.482, 0.25, 0.9208], ["Sb", "2e", 0.7457, 0.25, 0.4907]]}}, "notes_on_the_results": {"notes": ["The crystal's structure is within 0.1 Å of space group Cmcm.", "The relaxed crystal is itself among the listed phases, one from Alexandria.", "No lower state came from starting with parallel or opposed spins.", "Its electrons could fill whole bands, but these overlap the next by at least 1.32 eV."], "on_the_method": {"known_error": "On compounds with a large volume per atom in our tests, it missed measured formation enthalpies by 0.06 eV per atom and volumes by 1.7% on average. Its competing phases and elements may have used any of our builds. Put on one zero, their energies agreed within 0.13 meV per atom in nine of ten, but about one magnetic run in fifty ended in another state."}}, "run_times": {"relaxation_and_ground_state": ["The learned potential PET-MAD, first guess at the structure, which DFT may not use (8 atoms): 16 s on 4 vCPUs (Intel Xeon).", "Our DFT code, r²SCAN+rVV10 single point, 4 runs (8 atoms): from 10 s (48 k-points, spin-polarised) to 13 s (200 k-points, light settings) on 4 vCPUs (AMD EPYC), summing to 46 s.", "Our DFT code, r²SCAN+rVV10 single point, 7 runs (spin-polarised, light settings): from 7 s (8 atoms, 144 k-points) to 12 s (16 atoms, 100 k-points) on 16 vCPUs (AMD EPYC), summing to 60 s.", "Our DFT code, r²SCAN+rVV10 relaxation, 2 runs (8 atoms): 10 s (196 k-points, 7 steps) and 27 s (440 k-points, 9 steps) on 16 vCPUs (AMD EPYC).", "Our DFT code, r²SCAN+rVV10 single point with band energies (8 atoms, 216 k-points, bands at 312 k-points): 12 s on 16 vCPUs (AMD EPYC).", "Our DFT code, r²SCAN+rVV10 single point with density of states (8 atoms, 96 k-points, 768-point k-mesh for the density of states): 8 s on 16 vCPUs (AMD EPYC).", "Our DFT code, r²SCAN+rVV10+SOC single point with density of states (8 atoms, 96 k-points, 768-point k-mesh for the density of states): 38 s on 16 vCPUs (AMD EPYC).", "Together these used 45 vCPU-minutes."]}}